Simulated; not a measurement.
{"formula": "SiSe", "space_group": "Imma", "property": "quasiparticle band gap", "method": {"name": "G₀W₀ from HSE06, without phonons or spin–orbit coupling, but for the values that name the coupling", "program": "dft", "known_error": "In our tests on six crystals whose gaps in r²SCAN are too narrow to start from, G₀W₀ from HSE06 without spin–orbit coupling was 0.1 to 0.5 eV wider than the measured gap."}, "notes": ["For the gap with spin–orbit coupling, each band edge is moved as the coupling moves it in r²SCAN.", "The DFT code gives the quasiparticle levels, and our own scripts extrapolate them in plane waves and k-points and interpolate them onto a denser mesh of k-points.", "Coordinates of k are in the reciprocal axes of the conventional cell."], "caution": "Some of these results are doubtful; see the notes after them.", "values": {"band_gap_eV": 1.45, "gap_type": "direct, or nearly so", "valence_top_at": "Γ", "conduction_bottom_at": "Γ", "least_direct_gap_eV": 1.45, "numerical_error_eV": 0.06, "quasiparticle_weight_at_valence_top": 0.78, "quasiparticle_weight_at_conduction_bottom": 0.79, "gap_between_the_same_states_in_HSE06_eV": 0.73, "gap_between_the_same_states_with_bare_exchange_eV": 6.0, "band_gap_with_spin_orbit_eV": 1.45, "least_direct_gap_with_spin_orbit_eV": 1.45}, "structure": {"cell": {"a": 3.503, "b": 3.964, "c": 15.145}, "sites": [["Si", "4e", 0, 0.25, 0.0426], ["Se", "4e", 0, 0.25, 0.3592]], "relaxed_in": "r²SCAN+rVV10", "starting_structure": "a calculated one from the Alexandria database"}, "ground_state": {"method": "r²SCAN+rVV10", "program": "dft", "energy_above_hull_meV_per_atom": 66, "band_gap_eV": 0.2, "magnetic_order": "none"}, "notes_on_the_results": {"notes": ["Those differ slightly, which adds to the error of any difference between the runs, and can by itself fail a check.", "Other k-points, in another valley or along a flat band, lie so near an edge in energy that whether the gap is direct is too close to tell. Taken at face value, the conduction band is about as high at the zone-boundary point k = (0, 0, 1) as at Γ.", "On 144 k-points, with the screening and the empty bands cut off at 100 eV, G₀W₀'s gap is an unconverged 1.16 eV. Extrapolating the mesh, from 72 and 144 points, changes that by +0.02 eV. Extrapolating the basis, by runs with harder PAW files and cutoffs of up to 260 eV on a coarser mesh, and by a remainder that is fitted to higher cutoffs in small cells, changes it by +0.27 eV. The numerical error is about ±0.06 eV, mostly from the basis.", "Spin–orbit coupling changes r²SCAN's gap by under 0.02 eV.", "With the coupling, r²SCAN's least direct gap is 0.24 eV. Its bands are taken not to be inverted, since the states on the gap's two sides don't exchange their weights on the elements."]}, "run_times": {"this_property": ["G₀W₀@HSE06 quasiparticle energies with their ground state, 2 runs (4 atoms, 259 bands, 100 eV screening cutoff): 19 s (12 k-points) and 37 s (72 k-points) on 4 vCPUs (Intel Xeon).", "G₀W₀@HSE06 quasiparticle energies with their ground state (4 atoms, 144 k-points, 259 bands, 100 eV screening cutoff): 12 s on 16 vCPUs (AMD EPYC).", "G₀W₀@HSE06 quasiparticle energies with their ground state, 3 runs (4 atoms, 12 k-points): from 78 s (526 bands, 165 eV screening cutoff) to 2.9 min (1,021 bands, 260 eV screening cutoff) on 16 vCPUs, summing to 5.6 min.", "r²SCAN+rVV10 single point with band energies (4 atoms, 243 k-points, bands at 35 k-points): 8 s on 4 vCPUs (Intel Xeon).", "r²SCAN single point, 2 runs (4 atoms): 4 s (100 k-points) and 8 s (384 k-points) on 4 vCPUs (AMD EPYC).", "r²SCAN single point with band energies, 2 runs (4 atoms, 243 k-points): 6 s (bands at 15 k-points) and 12 s (bands at 220 k-points) on 4 vCPUs (AMD EPYC).", "r²SCAN+SOC single point with band energies (4 atoms, 128 k-points, with a search for the band edges over many further k-points): 7 s on 16 vCPUs (AMD EPYC).", "r²SCAN+SOC single point with band energies (4 atoms, 128 k-points, bands at 7 k-points): 15 s on 4 vCPUs (Intel Xeon).", "r²SCAN single point with band energies (4 atoms, 128 k-points, bands at 7 k-points): 8 s on 4 vCPUs (Intel Xeon).", "Together these used 1.7 vCPU-hours."]}}